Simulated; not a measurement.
{"formula": "C14H10N4", "space_group": "P2_1/c", "property": "Bader charges", "method": {"name": "r²SCAN+rVV10, with Bader's analysis of the density", "program": "our DFT code", "known_error": "In our tests on over 100 crystals, our DFT code's and VASP's mean charges of an element differed by 0.01 e in the median, and by about 0.3 e at most, in perchlorates, where our DFT code's match a calculation with all the electrons."}, "notes": ["Sites are numbered by element in the order of the structure's list, and are given only where an element's atoms differ by 0.05 e or more.", "A Bader charge is not an oxidation state: in a salt it's usually smaller, and in an alloy it also counts how the atoms share the space.", "Our own script averages the atoms' charges, and gives any maximum of the density on a bond between two like atoms of a non-metal or metalloid to those atoms.", "The remaining notes are on the crystal's structure and ground state.", "In a crystal of molecules, the gap in r²SCAN+rVV10 was typically 35 to 45% narrower than by G₀W₀ in our tests."], "structure": {"cell": {"a": 8.627, "b": 8.172, "c": 8.087, "beta": 107.78}, "sites": [["C", "4e", 0.0623, 0.0754, 0.1621], ["C", "4e", 0.1008, 0.5921, 0.4343], ["C", "4e", 0.1226, 0.165, 0.3335], ["C", "4e", 0.1655, 0.5185, 0.5959], ["C", "4e", 0.1811, 0.0577, 0.4829], ["C", "4e", 0.3436, 0.5377, 0.6987], ["C", "4e", 0.4349, 0.6331, 0.6099], ["H", "4e", 0.0236, 0.2382, 0.3529], ["H", "4e", 0.1795, 0.6631, 0.3802], ["H", "4e", 0.2222, 0.2489, 0.3352], ["H", "4e", 0.3589, 0.5967, 0.8246], ["H", "4e", 0.4033, 0.0818, 0.2283], ["N", "4e", 0.2275, 0.5283, 0.1012], ["N", "4e", 0.5057, 0.7093, 0.5368]], "relaxed_in": "r²SCAN+rVV10", "starting_structure": "a measured one from the Crystallography Open Database"}, "values": {"mean_charges_e": {"C": 0.29, "H": 0.12, "N": -1.32}, "charges_of_unlike_sites_e": {"C1": -0.01, "C2": -0.01, "C3": 0.08, "C4": -0.02, "C5": 0.95, "C6": 0.08, "C7": 0.99}, "mean_basin_volumes_Å3": {"C": 9.4, "H": 5.4, "N": 21.6}}, "ground_state": {"method": "r²SCAN+rVV10", "program": "our DFT code", "energy_above_hull_meV_per_atom": 277, "magnetic_order": "none"}, "notes_on_the_results": {"notes": ["The remaining notes are on the crystal's structure and ground state.", "Its volume ends 5% smaller than in the measured structure from which it began. The calculation leaves out thermal and zero-point expansion."]}, "run_times": {"this_property": ["Our DFT code, r²SCAN+rVV10 single point with Bader charges (56 atoms, 72 k-points): 14 s on 16 vCPUs (AMD EPYC)."]}}